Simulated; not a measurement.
{"step": "C2H2* → 2 CH*", "face": "Co(0001)", "about": "Part of a network of reactions for the thermal atomic layer deposition of Co on itself. The slab was cut from the crystal at rev-vdW-DF2's lattice (a = 2.478, c = 4.003 Å), and is 6.0 Å thick, with its lowest 50% of atoms held. It's a magnet in rev-vdW-DF2, with up to 1.7 μB on an atom, and the learned potentials that proposed its structures take no spin. In rev-vdW-DF2's tests of this slab with Cl, CO and an adatom, a finer k-mesh than the energies' moved an energy of adsorption by up to 0.02 eV (1.2%), a wider cell (where the site was the same) by 0.01 eV (0.7%), and more held layers by 0.02 eV (0.9%), where the percentages are of those energies' mean size. r²SCAN+rVV10 makes the clean slab a stronger magnet than rev-vdW-DF2 does (1.80 μB an atom against 1.67), and can stand apart on it: counted from CH₄ and H₂, it puts a C atom 0.67 eV higher, against at most 0.13 on the pure metals without spin.", "method": "Plane-wave PAW DFT in our DFT code. rev-vdW-DF2 made the structures and vibrations, from starts that learned potentials proposed, and r²SCAN+rVV10, optB88-vdW and RPBE are single points on those structures. optB88-vdW is close kin to rev-vdW-DF2, so their agreement shows little, and RPBE has no dispersion, so it binds large fragments too weakly. A star marks what is adsorbed. Each fragment is alone in its cell on a clean face, where a film that grows is crowded and rough. Energies are electronic, with no zero-point energy unless they say so. The slab is Co64, with its lowest 32 atoms held, in a cell of 0.85 nm² by 22.5 Å, with a dipole correction. Its k-mesh is 2×2 shifted for structures and 3×3 shifted for energies, which are extrapolated from a Gaussian smearing of 0.2 eV. Each energy had a search for lower electronic states. rev-vdW-DF2's also tested for a magnet, and the other methods have spin only where it found one. Wavenumbers are with the slab held still, so by the reduced mass the stretch of a bond to one of its atoms is too low, by up to about half where that atom is much the lighter. Reactants and products are each at their lowest found, and apart, from runs that aren't among those timed here. Free molecules and solids were relaxed in rev-vdW-DF2 too, in cells and meshes of their own, and each method has one cutoff for them and the slab. Atoms count as bonded within 1.22 times the sum of their covalent radii plus 0.1 Å, and hollows of different stacking aren't told apart.", "search": "The learned potential PET-MAD began 18 scans and 40 guesses with the bonds half made, and refined the lowest, which it also tried at 24 other places. Another learned potential climbed from 32 copies of the lowest tops. DFT tried 4 of the lowest paths, and a lower one may exist. Moves between sites and conformers are taken to be faster than the step. One calculator jumped between all these structures, which is the likely cause of any warning on its trajectory's energy.", "known_errors": ["Against 15 barriers of small molecules on Ru, Rh, Ir and NiAl, derived from measurements (three are those of functionals that match molecular beams, one of them RPBE), the mean absolute error was 0.41 eV (46% of the mean size) in rev-vdW-DF2, 0.50 (55%) in r²SCAN+rVV10, 0.35 (39%) in optB88-vdW and 0.16 (18%) in RPBE. On average rev-vdW-DF2 put the 7 from the gas 0.56 eV (77%) too low, the 5 splittings on the surface 0.29 eV (31%) too low and the 3 recombinations 0.28 eV (22%) too high. In rev-vdW-DF2, 29 differences between them of over 0.2 eV (0.87 on average) were 58% off, and 86% had the right sign. So rev-vdW-DF2 missed our pass mark (0.2 eV and 25%, with differences under 50% off and 85% right in sign). RPBE met it. Trends between faces are barely tested. No measured case had a halogen, a precursor or a large ligand, or was on Mo or a silicide.", "A random 162 steps were searched again on PET-MAD alone, about three times as hard and from another seed. In rev-vdW-DF2 its top was over 0.1 eV lower (about 14% of a typical barrier) in 24, and that much higher in 11. Only 10 of the lower ones were converged saddles that lead to the products, and those were at most 0.5 eV lower.", "As a test of the program alone, VASP made r²SCAN+rVV10 single points on the same structures for 1099 steps of smaller fragments without spin. Its barriers differed from our DFT code's by a mean 0.004 eV (0.6% of their mean size), and by at most 0.03."], "outcome": "The top is a saddle that was converged on DFT's forces, with a negative curvature along its mode. DFT relaxations from its two sides gave the structures before and after it. Those could stop at 0.05 eV/Å, so either may be a shelf and no true minimum.", "top_above_the_reactants_eV": {"rev-vdW-DF2": 1.21, "r²SCAN+rVV10": 1.6, "optB88-vdW": 1.21, "RPBE": 1.28, "range": "0.39 eV, 29% of their mean size (0.39 eV without RPBE)"}, "top_above_the_free_molecule_eV": {"rev-vdW-DF2": -1.73, "r²SCAN+rVV10": -1.51, "optB88-vdW": -1.55, "RPBE": -0.8, "range": "0.93 eV, 67% of their mean size (0.22 eV without RPBE)", "signs": "agree"}, "reaction_energy_eV": {"rev-vdW-DF2": 0.46, "r²SCAN+rVV10": 1.15, "optB88-vdW": 0.42, "RPBE": 0.56, "range": "0.73 eV, 113% of their mean size (0.73 eV without RPBE)", "signs": "agree"}, "rates": {"about": "By transition-state theory, at kT/h over the highest in free energy of the top and the two sides, with no tunnelling, diffusion or count of equivalent paths. Where two fragments meet, a constant is per site, and is to be multiplied by both coverages. The adsorbate's atoms vibrate harmonically on a rigid slab, with imaginary modes and those under 50 cm⁻¹ raised to that, which understates the entropy of what is loosely bound.", "°C": [200, 300, 400], "forward": {"rev-vdW-DF2_zero_point_change_to_the_top_eV": -0.07, "rev-vdW-DF2_prefactor_over_the_top_at_300_°C_per_s": "1.0e+13", "log10_rate_constant_per_s": {"rev-vdW-DF2": [0.8, 3.0, 4.5], "r²SCAN+rVV10": [-3.4, -0.5, 1.6], "optB88-vdW": [0.8, 3.0, 4.5], "RPBE": [0.0, 2.4, 4.0], "range": [4.2, 3.5, 2.9], "range_without_RPBE": [4.2, 3.5, 2.9]}}, "backward": {"rev-vdW-DF2_zero_point_change_to_the_top_eV": 0.0, "rev-vdW-DF2_prefactor_over_the_top_at_300_°C_per_s": "1.1e+13", "log10_rate_constant_per_s": {"rev-vdW-DF2": [5.1, 6.5, 7.5], "r²SCAN+rVV10": [8.2, 9.0, 9.7], "optB88-vdW": [4.6, 6.1, 7.2], "RPBE": [5.4, 6.7, 7.7], "range": [3.6, 2.9, 2.5], "range_without_RPBE": [3.6, 2.9, 2.5]}}, "from_the_gas": {"about": "Of an ideal gas that is trapped at every collision, and then either leaves or takes this step, on 15 sites a nm².", "collisions_per_site_and_s_at_10_Pa": [16000.0, 14000.0, 13000.0], "log10_chance_per_collision": {"rev-vdW-DF2": [0.0, 0.0, 0.0], "r²SCAN+rVV10": [0.0, 0.0, 0.0], "optB88-vdW": [0.0, 0.0, 0.0], "RPBE": [0.0, 0.0, 0.0], "range": [0.0, 0.0, 0.0], "range_without_RPBE": [0.0, 0.0, 0.0]}}}, "in_rev-vdW-DF2": {"apart": {"C2H2*": "C to 3 Co (×2)", "CH*": "C to 3 Co"}, "along_the_path": {"before": {"eV_against_the_top_on_the_structures_mesh": -1.18, "parting_C1–C3_Å": 1.4, "bonded": "C to 3 Co (×2)"}, "top": {"eV_against_the_top_on_the_structures_mesh": 0.0, "parting_C1–C3_Å": 1.89, "bonded": "C to 3 Co (×2)"}, "after": {"eV_against_the_top_on_the_structures_mesh": -0.63, "parting_C1–C3_Å": 2.7, "bonded": "C to 3 Co (×2)"}}, "at_the_top": {"bonds_to_the_slab_Å": {"C1–Co(s)": [1.88, 1.88, 2.0], "C3–Co(s)": [1.85, 1.86, 2.13]}, "own_bonds_Å": {"C1–H2": 1.1, "C1–C3": 1.89, "C3–H4": 1.1}, "bader_charge_e": -0.85, "bader_charges_e": {"C1": -0.51, "H2": 0.08, "C3": -0.5, "H4": 0.08}, "work_function_eV": {"clean": 5.21, "with_it": 4.82}, "d_band_centre_of_the_bonded_atoms_when_clean_eV": -1.39, "moment_of_the_cell_μB": {"clean": 106.89, "with_it": 104.14}, "largest_move_of_a_slab_atom_Å": 0.14, "wavenumbers_cm-1": "517i 138 415 445 573 584 664 672 827 894 2997 3007", "structure_Å": "C1 0.00 0.00 1.26; H2 -0.22 -0.05 2.34; C3 1.89 0.08 1.27; H4 2.10 0.09 2.35; Co(s) 1.02 -0.90 -0.03; Co(s) -0.19 1.44 0.07; Co(s) -1.44 -0.75 0.08; Co(s) 3.46 -0.74 0.09; Co(s) 2.26 1.45 0.06"}}, "notes": ["No barrier was sought between the gas and its adsorbed state."], "run_times": ["a search for a fragment's poses with the learned potential PET-MAD (68 atoms): 91 s on 16 vCPUs (Intel Xeon).", "a search for a step's saddles with the learned potential PET-MAD (68 atoms): 388 s on 16 vCPUs (Intel Xeon).", "rev-vdW-DF2 search for a saddle and its ends in our DFT code, with the learned potential PET-MAD choosing the steps, 2 runs (68 atoms): 390 to 1,813 s each on 16 vCPUs (AMD EPYC).", "rev-vdW-DF2 relaxation of a slab in our DFT code (64 atoms): 82 s on 16 vCPUs (Intel Xeon).", "rev-vdW-DF2 single point on a slab in our DFT code, with a search for lower electronic states, 3 runs (64 to 68 atoms): 138 to 294 s each on 16 vCPUs (AMD EPYC, Intel Xeon).", "r²SCAN+rVV10 single point on a slab in our DFT code, with a search for lower electronic states, 2 runs (64 to 68 atoms): 241 to 727 s each on 16 vCPUs (AMD EPYC, Intel Xeon).", "optB88-vdW single point on a slab in our DFT code, with a search for lower electronic states, 2 runs (64 to 68 atoms): 277 to 371 s each on 16 vCPUs (Intel Xeon).", "RPBE single point on a slab in our DFT code, with a search for lower electronic states, 2 runs (64 to 68 atoms): 124 to 201 s each on 16 vCPUs (AMD EPYC).", "searches for saddles and their ends with a learned potential, and not DFT (68 atoms): 4 s on one shared H100.", "rev-vdW-DF2 force constants of an adsorbate by finite differences in our DFT code (68 atoms): 483 s on 16 vCPUs (AMD EPYC)."]}